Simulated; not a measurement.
{"formula": "RaFe2S4", "space_group": "I4/m", "property": "band gap", "method": {"name": "HSE06, without phonons or spin–orbit coupling, but for the values that name the coupling", "program": "dft", "known_error": "In our tests on 44 magnetic insulators of 3d metals, HSE06 missed the measured gap, mostly an edge of absorption, by 0.7 eV on average, and was usually too wide."}, "notes": ["HSE06's band edges were sought on its k-mesh, at points where the ground state's bands lie at or near their edges, and where its own levels pointed to a narrower gap. So a place that symmetry doesn't fix is usually taken from those bands, and is only rough.", "HSE06 can open a false gap in a magnetic chalcogenide, pnictide or intermetallic compound of V, Cr, Fe, Co or Ni that is really a metal, or make a real gap far too wide: in one of our tests three times the measured one.", "That is with the moments along c, and is only an estimate, since a magnet's band edges may be other states in the two methods.", "Coordinates of k are in the reciprocal axes of the conventional cell.", "The remaining notes are on the crystal's structure and ground state.", "Nearly all the compounds of Ra from which the hull is built are copies of like elements' compounds, so a missing competing phase is likelier than usual.", "r²SCAN can choose the wrong magnetic order, or give one to a crystal that really has none."], "values": {"band_gap_eV": 2.4, "gap_type": "indirect", "valence_top_at": "near k = (0.37, 0.46, 0.5)", "conduction_bottom_at": "zone-boundary point k = (1, 0, 0)", "least_direct_gap_eV": 2.7, "least_direct_gap_at": "near k = (0.11, 0.47, 0.5)", "band_gap_with_spin_orbit_eV": 2.39}, "structure": {"cell": {"a": 7.871, "c": 5.35}, "sites": [["Ra", "2a", 0, 0, 0], ["Fe", "4d", 0, 0.5, 0.25], ["S", "8h", 0.1944, 0.3861, 0]], "relaxed_in": "r²SCAN", "starting_structure": "a guess, made by putting other elements into another crystal's structure, with its cell estimated from like compounds, by learned potentials and a fit to DFT's volumes"}, "ground_state": {"method": "r²SCAN", "program": "dft", "energy_above_hull_meV_per_atom": 0, "band_gap_eV": 1.29, "band_gap_with_spin_orbit_eV": 1.28, "magnetic_order": "antiferromagnetic"}, "notes_on_the_results": {"notes": ["The gap with spin–orbit coupling is HSE06's, less the 0.01 eV that the coupling takes from the gap in r²SCAN on this structure."]}, "run_times": {"this_property": ["HSE06 single point with band energies (7 atoms, 45 k-points, bands at 7 k-points, spin-polarised): 39 s on 16 vCPUs (Intel Xeon)."]}}